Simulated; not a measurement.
{"formula": "C12H12NaO12Yb", "space_group": "C222_1", "property": "band gap", "method": {"name": "HSE06, without phonons or spin–orbit coupling", "program": "dft", "known_error": "We have no test on such magnets, and in our tests on 44 magnetic insulators of 3d metals HSE06 missed the measured gap by 0.7 eV on average."}, "notes": ["Spin–orbit coupling, which is left out, splits a partly filled f shell, and may change this gap markedly.", "Coordinates of k are in the reciprocal axes of the conventional cell.", "The remaining notes are on the crystal's structure and ground state.", "r²SCAN binds trivalent Yb too weakly, by about 0.6 eV for each Yb atom beyond its usual error, and divalent YbCl₂ by 0.4, in our tests against measurement. It also puts Yb's filled 4f levels too high, which narrows the gap of a compound of divalent Yb or closes it.", "r²SCAN+rVV10 can choose the wrong magnetic order, or give one to a crystal that really has none."], "caution": "The crystal's structure or ground state is in some doubt; see the notes after the results.", "structure": {"cell": {"a": 6.755, "b": 30.194, "c": 7.349}, "sites": [["Na", "4b", 0, 0.1427, 0.25], ["Yb", "4b", 0, 0.6958, 0.25], ["H", "8c", 0.1218, 0.1038, 0.5969], ["H", "8c", 0.1071, 0.0984, 0.9133], ["H", "8c", 0.1089, 0.3498, 0.3881], ["H", "8c", 0.1834, 0.0523, 0.2367], ["H", "8c", 0.1836, 0.03, 0.7672], ["H", "8c", 0.2238, 0.292, 0.2306], ["C", "4b", 0, 0.4156, 0.25], ["C", "4b", 0, 0.465, 0.25], ["C", "4b", 0, 0.557, 0.25], ["C", "4b", 0, 0.6059, 0.25], ["C", "8c", 0.0913, 0.2868, 0.3133], ["C", "8c", 0.1102, 0.2432, 0.4138], ["C", "8c", 0.1792, 0.466, 0.7423], ["C", "8c", 0.1786, 0.4882, 0.2593], ["O", "8c", 0.0121, 0.1007, 0.5131], ["O", "8c", 0.046, 0.2418, 0.573], ["O", "8c", 0.0743, 0.3206, 0.4465], ["O", "8c", 0.1595, 0.3952, 0.2864], ["O", "8c", 0.1619, 0.3727, 0.7501], ["O", "8c", 0.1861, 0.2106, 0.3312]], "relaxed_in": "r²SCAN+rVV10", "starting_structure": "a measured one from the Crystallography Open Database"}, "values": {"band_gap_eV": 3.56, "gap_type": "direct", "valence_top_at": "Γ", "conduction_bottom_at": "Γ", "least_direct_gap_eV": 3.56, "band_gap_with_spin_orbit_eV": null}, "ground_state": {"method": "r²SCAN+rVV10", "program": "dft", "energy_above_hull_meV_per_atom": 131, "band_gap_eV": 0.6, "band_gap_with_spin_orbit_eV": 0.67, "magnetic_order": "ferromagnetic", "kind_of_order_is_decided_in_this_method": false}, "notes_on_the_results": {"notes": ["Both edges belong to the minority spin.", "The valence bands are as high at the zone-boundary point k = (0, 1, 0), to within 0.01 eV.", "HSE06 with spin–orbit coupling isn't set up here for magnets. The change that the coupling makes in r²SCAN+rVV10 would leave a gap of 3.63 eV, but what it does to this partly filled shell there needn't hold in HSE06.", "The remaining notes are on the crystal's structure and ground state.", "The magnetic order is undecided, since the lowest states are too close to rank with confidence."]}, "run_times": {"this_property": ["HSE06 single point with band energies (76 atoms, 15 k-points, bands at 5 k-points, spin-polarised): 30 min on 32 vCPUs (AMD EPYC)."]}}